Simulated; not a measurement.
{"property": "capture of carriers at a defect's level", "host": "4H-SiC", "formula": "SiC", "space_group": "P6_3mc", "defect": "W on a site of Si", "symbol": "W_Si", "level": "(+1/0)", "lies_on": "the quasi-cubic site of Si", "series": ["Capture at the levels of W_Si in 4H-SiC", "Capture at the (+1/0) level of W_Si in 4H-SiC, alone and with a neighbouring defect", "Capture at the (+1/0) level of defects on a site of Si in 4H-SiC", "Capture at the (+1/0) level of W on a group-IV site, in several hosts"], "method": "Every value is calculated by DFT, and not measured, in our plane-wave PAW DFT code. Each is under its method's name: the screened hybrid HSE06; DD-r²SCAN, which is r²SCAN with a share of 1/ε∞ = 0.151 of unscreened exact exchange; the middle-range hybrid HISS; or plain r²SCAN, whose gap is too narrow. The cell has 160 sites, on r²SCAN's lattice, with a shifted 2×2×2 k-mesh and smooth cutoffs centred on 390 eV (HSE06, DD-r²SCAN, HISS and r²SCAN). Each charge's start came from a search of many sites, shapes and spins in r²SCAN and HSE06. HSE06 relaxed those starts. To find two states that a downhill path joins, one charge's structure is then given the other charge and relaxed. Each method relaxed both states at those spins, and followed each along the line through the minima, with closed shells kept unpolarised. Lower electronic states were searched for at both minima's structures, and not at the other points. The points take a looser SCF tolerance than the default, which moved a test's energy by under 0.2 meV. Where the carrier leaves its orbital on the defect, the difference of the two curves is extended as a straight line. Levels have Kumagai and Oba's correction (Phys. Rev. B 89, 195205), and count from that method's own band edges. The ions beyond the cell are added, as a second vibration that a point charge displaces, to the relaxation energies, Huang–Rhys factors, light, barriers and cross-sections. Cross-sections follow Alkauskas, Yan and Van de Walle (Phys. Rev. B 90, 075202), on each method's anharmonic curves. All take HSE06's electron–phonon coupling with the bands within 26 meV of the edge, uncorrected for the cell's charge, and a point charge's Sommerfeld factor at HSE06's harmonic mean mass. That analysis is by our own code. There is no spin–orbit coupling, dispersion term, vibrational entropy or narrowing of the gap by vibrations.", "lab_check": {"result": "This kind missed most of the marks that were set before it was compared with measurements. Only its levels passed. The figures are HSE06's, mostly for Si, Ge and GaN, and no gate oxide or silicon nitride was checked.", "levels": "Passed in HSE06 and DD-r²SCAN, and missed in the other two. 55 of 57 were found, and missed by 0.13 eV on average (10% of the gap), and by up to 0.67. DD-r²SCAN's missed by 0.13, HISS's by 0.18 and r²SCAN's by 0.28. Differences within a host missed by 0.14 eV, which is 90% of their mean size, though those over 0.2 eV had the right sign in 93% of pairs. The only three in oxides (Ga₂O₃ and ZnO) were all about 0.4 eV too shallow (34 to 71% of their depth). HSE06's gaps of GaN and AlN are 8% too narrow, and the other hybrids' 5 to 16% too wide. Oxides' gaps may be further off.", "relaxation_energies": "Missed. 20 were too large by 0.17 eV on average (53% of the measured mean), as an offset and not a factor, and the other hybrids' were larger still. In GaN about 0.07 eV of that comes from how the measured ones are defined. Changes within a host were good to 28%, and those over 0.1 eV had the right sign in 96% of pairs. Ten phonon energies were 37% too low, largely as they leave out the ions beyond the cell.", "light": "Missed. All 16 energies were too low, by 0.45 eV on average (17%; DD-r²SCAN's missed by 12% and HISS's by 11%) and by up to 1.3 in ZnO, though changes over 0.2 eV within a host all had the right sign. Ten widths in GaN were within 11% on average, but their order was unreliable.", "cross_sections": "Missed badly. 30 of 44 got a value. The 16 that release under three times their relaxation energy were off by a median factor of 10, and by up to 10⁵. The other 14 were off by a median factor of about 6,000, and by up to 10¹⁰ or more, nearly all too low, as were all 7 at attractive centres.", "barriers": "Missed. The cross-sections' own had a value for only 11, which missed by 0.02 eV on average, or as much as their size. Of the 16 classical barriers on the curves, 8 were under 0.1 eV, and the rest were 0.12 to 2.3 eV. So a high barrier or a small cross-section here doesn't show that the real capture is slow."}, "known_error": "A random sample, of 69 levels of 25 defects, was repeated in HSE06 in a cell about twice as large, at one k-point. In gaps over 2 eV the levels moved by 0.3% of the gap on average, the relaxation energies by 1.5% of their mean and the barriers by 5% of theirs. In narrower gaps those were 1.3%, 7% and 27%, the last mostly in a few cases. Cross-sections typically moved under twofold, but at worst by over 10⁵ (in Ge). By the later, fuller set of those repeats, about one in nine distances between the minima, and one in seven Huang–Rhys factors, moved by 10% or more. Searching 26 crossings in all coordinates changed their barriers by about 20% of their mean, and lowered 5 by over 0.1 eV. In a small cell, VASP's HSE06 repeated 172 sums of the two relaxation energies to 0.3% of their mean in the wider gaps, and to 0.5% in the narrower. In one more it ended in another electronic state, and was 55% higher. A barrier that rests on an extended curve is rough. Searching 47 defects again, with three times the random moves, found a state that was over 0.1 eV lower at 5 of their 154 stable charges (3%), all in oxides.", "definitions": "Q is the mass-weighted distance along the straight line from the higher charge's minimum (x = 0) to the lower's (x = 1). A charge's relaxation energy is its energy at the other's structure above its own minimum. Its phonon energy is from the cell's curvature along Q about that minimum, and its Huang–Rhys factor counts the phonons in its relaxation. A barrier on the curves is the least classical energy at which the two states meet, with the carrier at its band's edge. Tunnelling or a crossing off the line can make a real activation energy far lower, and a repulsive centre's field adds to it. Marcus's is (released − λ)²/4λ, for the mean relaxation energy λ, where the two are within twofold. A capture is inverted if it releases more than the final charge's relaxation energy. Light's energies are vertical ones, between the level and that band's edge. They're given where they lie in the gap and both charges keep the carrier on the defect, and don't show that it glows. A width is at half height, for a Gaussian. It takes one vibration along the line for all those in the cell, and so is narrower than they would give wherever soft and stiff ones both take part. A cross-section is for direct capture by many phonons alone, into one final structure, and is the coefficient over √(3kT/m), with the density-of-states mass. It leaves out capture through excited or hydrogen-like states, other vibrations, Auger capture and light, so a real one can be far larger. The carrier is taken to be in its band, though many oxides trap holes by themselves. A host's atom between the sites, with an empty site beside it, has sometimes just swung aside by about 1 Å, with its bonds whole. A small v is a vacancy.", "band_gap_eV": {"HSE06": 3.14, "DD-r²SCAN": 3.5, "HISS": 3.68, "r²SCAN": 2.61}, "level_above_valence_band_eV": {"HSE06": 1.69, "DD-r²SCAN": 1.75, "HISS": 1.89, "r²SCAN": 1.33}, "distance_between_the_minima_u½Å": {"HSE06": 0.86, "DD-r²SCAN": 0.7, "HISS": 0.79, "r²SCAN": 0.7}, "longest_move_of_an_atom_Å": {"HSE06": 0.06, "DD-r²SCAN": 0.05, "HISS": 0.06, "r²SCAN": 0.05}, "part_of_each_relaxation_energy_from_ions_beyond_the_cell_eV": 0.09, "states": [{"charge": 1, "net_spin_μB": 1, "structure_in_HSE06": "One W lies on a 4-fold site of Si, with 4 C at 1.98 to 2.01 Å.", "relaxation_energy_eV": {"HSE06": 0.34, "DD-r²SCAN": 0.34, "HISS": 0.37, "r²SCAN": 0.31}, "phonon_energy_meV": {"HSE06": 53, "DD-r²SCAN": 65, "HISS": 62, "r²SCAN": 61}, "Huang_Rhys_factor": {"HSE06": 5.4, "DD-r²SCAN": 4.6, "HISS": 5.3, "r²SCAN": 4.3}}, {"charge": 0, "net_spin_μB": 2, "structure_in_HSE06": "One W lies on a 4-fold site of Si, with 4 C at 2.02 to 2.07 Å.", "relaxation_energy_eV": {"HSE06": 0.32, "DD-r²SCAN": 0.33, "HISS": 0.36, "r²SCAN": 0.3}, "phonon_energy_meV": {"HSE06": 52, "DD-r²SCAN": 64, "HISS": 60, "r²SCAN": 60}, "Huang_Rhys_factor": {"HSE06": 5.3, "DD-r²SCAN": 4.5, "HISS": 5.2, "r²SCAN": 4.2}}], "electron_capture": {"reaction": "W_Si(+1) + e⁻ → W_Si(0)", "centre": "attractive", "energy_released_eV": {"HSE06": 1.45, "DD-r²SCAN": 1.75, "HISS": 1.8, "r²SCAN": 1.27}, "Marcus's_barrier_eV": {"HSE06": 0.95, "DD-r²SCAN": 1.51, "HISS": 1.4, "r²SCAN": 0.77}, "emitted_light_eV": {"HSE06": 1.13, "DD-r²SCAN": 1.42, "HISS": 1.44, "r²SCAN": 0.98}, "its_width_at_0_K_eV": {"HSE06": 0.35, "DD-r²SCAN": 0.38, "HISS": 0.38, "r²SCAN": 0.36}, "absorbed_light_that_frees_the_carrier_eV": {"HSE06": 1.79, "DD-r²SCAN": 2.09, "HISS": 2.17, "r²SCAN": 1.58}, "doubts_on_the_cross_section": "In HSE06 the capture releases over three times its relaxation energy, where one vibration gives far too little, and other routes usually take over. An attractive centre often captures much faster through its hydrogen-like states.", "direct_multiphonon_cross_section_at_300_K_cm²": {"HSE06": 3.8e-20, "DD-r²SCAN": 3.7e-22, "HISS": 4e-22, "r²SCAN": 5.1e-19}, "its_range_among_the_hybrids_in_decades": 2.0, "in_HSE06": {"coupling_eV_per_u½Å": 0.029, "coupling_taken_at": "W_Si(0)", "Sommerfeld_factor_at_300_K": 9.5, "coefficient_at_300_K_cm³_per_s": 7.4e-13, "cross_section_cm²": {"150 K": 4.1e-20, "450 K": 6.3e-20}, "its_activation_energy_near_300_K_eV": 0.02}}, "hole_capture": {"reaction": "W_Si(0) + h⁺ → W_Si(+1)", "centre": "neutral", "energy_released_eV": {"HSE06": 1.69, "DD-r²SCAN": 1.75, "HISS": 1.89, "r²SCAN": 1.33}, "barrier_rests_on_an_extended_curve_in": "HSE06, DD-r²SCAN, HISS and r²SCAN", "Marcus's_barrier_eV": {"HSE06": 1.41, "DD-r²SCAN": 1.51, "HISS": 1.58, "r²SCAN": 0.87}, "emitted_light_eV": {"HSE06": 1.35, "DD-r²SCAN": 1.41, "HISS": 1.51, "r²SCAN": 1.02}, "its_width_at_0_K_eV": {"HSE06": 0.36, "DD-r²SCAN": 0.39, "HISS": 0.39, "r²SCAN": 0.37}, "absorbed_light_that_frees_the_carrier_eV": {"HSE06": 2.01, "DD-r²SCAN": 2.08, "HISS": 2.24, "r²SCAN": 1.63}, "doubts_on_the_cross_section": "In HSE06 the capture releases over three times its relaxation energy, where one vibration gives far too little, and other routes usually take over.", "direct_multiphonon_cross_section_at_300_K_cm²": {"HSE06": 5.5e-24, "DD-r²SCAN": 3.9e-24, "HISS": "under 1e-24", "r²SCAN": 1.5e-21}, "in_HSE06": {"coupling_eV_per_u½Å": 0.0037, "coupling_taken_at": "W_Si(+1)", "Sommerfeld_factor_at_300_K": 1.0, "coefficient_at_300_K_cm³_per_s": 5e-17, "cross_section_cm²": {"150 K": 3e-24, "450 K": 1.7e-23}, "its_activation_energy_near_300_K_eV": 0.05}}, "agreement_between_methods": {"the_level_lies": {"in the gap's upper half": "HSE06, HISS and r²SCAN", "in the gap's lower half": "DD-r²SCAN"}, "the_lower_barrier_on_the_curves_is": {"the electron's": "HSE06", "the hole's": "DD-r²SCAN, HISS and r²SCAN"}, "the_electron's_capture_is": {"inverted": "HSE06, DD-r²SCAN, HISS and r²SCAN"}, "the_hole's_capture_is": {"inverted": "HSE06, DD-r²SCAN, HISS and r²SCAN"}, "range_of_λ_among_the_hybrids_as_percent_of_its_mean": 10}, "atoms_in_HSE06": {"orbital_that_takes_the_carrier": "By Löwdin's projections at x = 0.5 and one k-point, which can make like atoms differ, it has 68% on W1 (mostly d), and 2% on the half of the atoms that is furthest from the defect.", "bonds_and_near_distances_that_change_most_Å_from_+1_to_0": ["C4–W1 2.010 → 2.075", "C1–W1 1.978 → 2.026", "Si1–C1 1.916 → 1.869", "C4–Si4 1.917 → 1.875", "C2–Si2 1.902 → 1.862", "C3–Si3 1.902 → 1.862"], "columns": "atom | place at x = 0, in Å from the defect's middle | move to x = 1, in Å | moments at x = 0 and 1, in μB | Bader charges likewise", "nearest_atoms": ["W1 | 0.00 0.00 0.00 | -0.01 -0.01 -0.04 | 0.69 1.37 | 1.87 1.64", "C1 | 1.64 0.95 -0.56 | 0.03 0.02 -0.04 | 0.02 0.04 | -2.45 -2.56", "C2 | -1.66 0.92 -0.60 | -0.04 0.04 0.00 | 0.02 0.04 | -2.46 -2.56", "C3 | -0.04 -1.90 -0.60 | 0.02 -0.05 0.00 | 0.02 0.04 | -2.46 -2.56", "C4 | 0.01 0.01 2.01 | -0.02 -0.01 0.02 | 0.02 0.04 | -2.46 -2.56", "Si1 | 1.55 0.90 -2.47 | 0.02 0.01 0.01 | 0.01 0.03 | 2.85 2.86", "Si2 | -1.57 2.69 0.08 | -0.01 0.00 0.00 | 0.01 0.02 | 2.86 2.86", "Si3 | 1.55 -2.70 0.08 | 0.00 -0.01 0.00 | 0.01 0.02 | 2.86 2.86", "Si4 | -1.57 -0.91 2.60 | 0.01 0.01 0.01 | 0.01 0.03 | 2.84 2.84"]}, "curves_in_HSE06": {"columns": "x | Q in u½Å | the cell's energy in eV above its own minimum, of W_Si(+1) | of W_Si(0). Brackets mark a point that the curve leaves out, as one charge's electrons are changing their state there or before it, and a dash one that wasn't obtained.", "points": ["-3.13 | -2.69 | 2.607 | (3.894)", "-2.32 | -1.99 | 1.406 | 2.521", "-1.53 | -1.31 | 0.605 | 1.478", "-0.75 | -0.64 | 0.143 | 0.710", "0.00 | 0.00 | 0.000 | 0.233", "0.25 | 0.21 | 0.016 | 0.131", "0.50 | 0.43 | 0.062 | 0.059", "0.75 | 0.64 | 0.140 | 0.015", "1.00 | 0.86 | 0.248 | 0.000", "1.77 | 1.52 | 0.769 | 0.141", "2.59 | 2.23 | (1.462) | 0.601", "3.43 | 2.95 | – | 1.401", "4.31 | 3.70 | – | 2.602"]}, "host_crystal": {"primitive_cell_Å": ["3.0779 0.0000 0.0000", "-1.5390 2.6655 0.0000", "0.0000 0.0000 10.0772"], "supercell_matrix": [[0, 4, 0], [2, -1, -1], [-5, -2, 0]], "nearest_image_Å": 12.3, "means_over_directions_in_r²SCAN": {"optical_permittivity": 6.64, "static_permittivity": 10.0, "mean_longitudinal_optical_phonon_meV": 121}, "masses_of_one_band_and_valley_in_HSE06": {"electron": {"density_of_states": 0.35, "harmonic_mean": 0.34}, "hole": {"density_of_states": 1.6, "harmonic_mean": 0.68}}}, "run_times": ["HSE06 relaxation and search for lower electronic states in our DFT code, 3 runs (160 atoms): 21 to 56 s each on one H200.", "HSE06 in our DFT code: both charges' relaxations, the points of both curves, and the searches for lower electronic states (160 atoms): 201 s on one H200.", "HSE06 relaxation of the perfect supercell, and band edges in the primitive cell, in our DFT code (160 atoms): 12 s on one H200.", "HSE06 electron–phonon couplings with the band edges in our DFT code (160 atoms): 139 s on one H200.", "DD-r²SCAN in our DFT code: both charges' relaxations, the points of both curves, and the searches for lower electronic states (160 atoms): 241 s on one H200.", "DD-r²SCAN relaxation of the perfect supercell, and band edges in the primitive cell, in our DFT code (160 atoms): 15 s on one H100.", "HISS in our DFT code: both charges' relaxations, the points of both curves, and the searches for lower electronic states (160 atoms): 343 s on one H200.", "HISS relaxation of the perfect supercell, and band edges in the primitive cell, in our DFT code (160 atoms): 33 s on one H200.", "r²SCAN in our DFT code: both charges' relaxations, the points of both curves, and the searches for lower electronic states (160 atoms): 1,092 s on 32 vCPUs (Intel Xeon).", "r²SCAN relaxation of the perfect supercell, and band edges in the primitive cell, in our DFT code (160 atoms): 17 s on 32 vCPUs (AMD EPYC)."]}